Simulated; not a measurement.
{"formula": "BaBPO5", "space_group": "P3_221", "property": "point defect", "of": {"defect": "Si on B's site"}, "method": {"name": "r²SCAN supercell at one k-point, searched from several starting structures in PBEsol, corrected for its size, and set against HSE06's band edges", "program": "VASP 6.6.1, with our DFT code for the band edges and the permittivity, and pydefect 0.10.1 for the correction"}, "notes": ["Only the nearest neighbours are listed, so longer bonds may be left out.", "The remaining notes are on the crystal's structure and ground state.", "The gap in r²SCAN is typically 20 to 30% too narrow, by our tests."], "caution": "Some of these results are doubtful; see the notes after them.", "structure": {"cell": {"a": 7.136, "c": 6.996}, "sites": [["Ba", "3a", 0.3939, 0, "2/3"], ["B", "3a", 0.9069, 0, "2/3"], ["P", "3b", 0.3891, 0, "1/6"], ["O", "3b", 0.9596, 0, "1/6"], ["O", "6c", 0.1391, 0.3216, 0.9633], ["O", "6c", 0.1433, 0.5702, 0.7006]], "relaxed_in": "r²SCAN", "starting_structure": "a measured one from the Crystallography Open Database"}, "values": {"stable_charges": null, "transition_levels": null, "formation_energy_with_fermi_level_at_valence_band_top_eV": null, "formation_energy_with_fermi_level_in_mid_gap_eV": null}, "ground_state": {"method": "r²SCAN", "program": "our DFT code", "energy_above_hull_meV_per_atom": 0, "magnetic_order": "none"}, "notes_on_the_results": {"notes": ["Charges from +1 to −3 were calculated, in a supercell of 72 atoms whose images lie 10.0 Å apart. There, at one mean-value k-point, away from Γ, VASP relaxed 20 defect structures with PBEsol, and then, with r²SCAN, the best at each charge that the defect held. A relaxation stops, often at its first step in the second functional, once it is predicted to gain under 4 meV more in the first or 8 meV in the second, and that gain is counted. One that runs out of steps may have up to 50 meV left. The size correction (after Kumagai and Oba) uses a static permittivity of 7.8.", "The band edges are HSE06's, by our DFT code, 7.5 eV apart. Aligned by the mean electrostatic potential, HSE06's valence-band top lies 0.85 eV below r²SCAN's, and its conduction-band bottom 0.31 eV above r²SCAN's, whose gap is 6.37 eV with the supercell's settings. Unless it is said below, a deep level stays put while those edges move, so its depth changes by that edge's shift.", "The defect's levels aren't settled, since at a charge of −3 the whole cell rearranged. Started from the same rearrangement, the perfect supercell gains nothing that matters in PBEsol, so the rearrangement is the defect's own, and reaches too far for this cell.", "The study goes on without counting those runs of the defect, so none of the numbers below is settled. That leaves no calculated state at a charge of −3, though one there may be stable. It may lie far lower, so any formation energy below may be far too high, and any charge beyond those that were calculated is a guess. As the Fermi level rises through the gap, the defect's charge goes from +1 to −1, then −2. (+1/−1) lies 5.16 eV above the valence-band top and 2.37 eV below the conduction-band bottom. It takes more than one electron at once (negative U), and there the charge 0 lies 0.25 eV higher. (−1/−2) lies 6.66 eV above the valence-band top and 0.87 eV below the conduction-band bottom. A missing state could only deepen the donor level.", "At a charge of +1, it has 4 O at 1.59 to 1.63 Å, where B had 4 O at 1.44 to 1.52 Å. At a charge of −1, it has 3 O at 1.69 to 1.81 Å, where B had 4 O at 1.44 to 1.52 Å (of which 1 O is now 2.50 Å away), and lies 0.5 Å off the site, and 3 O atoms have moved 0.8 to 1.0 Å off their sites. At a charge of −2, with one unpaired electron and 76% of the atoms' spin on one Si and two O, it has 4 O at 1.66 to 1.94 Å, where B had 4 O at 1.44 to 1.52 Å, and 3 O atoms have moved 0.9 to 1.1 Å off their sites.", "Formation energy, not settled: 1.31 eV with the Fermi level in mid-gap (−2.45 eV at the valence-band top and −0.53 eV at the conduction-band bottom), under the conditions of growth that favour the defect most, with chemical potentials, counted from the elements at 0 K, of −1.99 eV for Si and −1.35 eV for B, in equilibrium with elemental P, solid SiO₂ from the Materials Project, solid Ba₂P₂O₇ from the Materials Project and solid Ba₃(PO₄)₂ from the Materials Project. Where the energy is below zero, the defect would form until it had moved the Fermi level.", "At a charge of −1 the defect can capture a hole from the valence-band top, which frees 4.91 eV. Its luminescence isn't settled, since its levels aren't, so these numbers are only for information. The atoms then move, by 4.4 amu^½ Å in mass-weighted distance, and give 2.13 eV to phonons, so the emission peaks at 2.79 eV. Of that relaxation, 0.47 eV is the correction for the cell's size, mostly for the ions' polarisation beyond it. The motion and its forces are only those within the cell. By the forces that set off that motion, the phonons' mean energy is 61 meV, and so the Huang–Rhys factor is 35. That makes the band 0.85 eV wide at half its height in the cold, and 0.93 eV at 300 K. The two states' parabolas cross 0.91 eV up, which is the classical barrier to capture without light. Any error in HSE06's gap passes into these energies. This capture is at the level (0/−1), 4.91 eV above the valence-band top and 2.62 eV below the conduction-band bottom. That isn't among the levels above, since the state at a charge of 0 misses being stable by 0.25 eV where it comes nearest. In that state, with one unpaired electron and 78% of the atoms' spin on one Si and two O, it has 4 O at 1.66 to 1.81 Å, where B had 4 O at 1.44 to 1.52 Å, and lies 0.3 Å off the site.", "These further numbers aren't settled. A state at a charge of −3 isn't counted, since the whole cell rearranged. If it is counted, then by r²SCAN's own states, at +1, 0, −1, −2 and −3, (−1/−3) lies 1.49 eV below the conduction-band bottom."], "on_the_method": {"known_error": "Twenty donors' levels were 0.15 eV from measured ones on average, but the seven deeper than 0.1 eV were 0.4 off and the worst 1.4; formation energies were 0.5 eV off for Schottky and Frenkel pairs, nearly all in halides, and a like calculation of neutral oxygen vacancies was 0.8 eV off."}}, "run_times": {"this_property": ["Our DFT code, r²SCAN single point (24 atoms, 48 k-points): 18 s on 4 vCPUs (Intel Xeon Platinum 8375C).", "Our DFT code, HSE06 single point (24 atoms, 18 k-points): 37 s on 16 vCPUs (AMD EPYC).", "Our DFT code, r²SCAN single point with band energies (24 atoms, 80 k-points, bands at 4 k-points): 21 s on 4 vCPUs (Intel Xeon 6975P-C).", "Our DFT code, r²SCAN DFPT Γ-point phonons, permittivity and Born charges with their ground state (24 atoms, 48 k-points, further k-points of its own for the field's response): 55 s on 16 vCPUs (AMD EPYC).", "pydefect, finite-size charge corrections, 22 runs: 2 to 3 s each on 4 vCPUs, summing to 58 s.", "Its runs, timed or not, include those on the perfect crystal, and any on an element, but not those behind its hull of competing phases."]}}